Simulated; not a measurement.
{"formula": "Ca7NiIr2O12", "space_group": "R32", "property": "magnetic moments under pressure", "method": {"name": "r²SCAN+U (U = 2.4 eV on Ni), from cells of slightly less and more volume with the shape and atoms relaxed, at 0 K", "program": "The DFT code (and the DFT code for the ground state's spin–orbit coupling)", "known_error": "In our tests of r²SCAN on three strongly magnetic metals, the net moment's fall with pressure was within 12% of the measured one in two of them, but three times too small in YFe₂, and in 29 crystals whose d ln m/d ln V was 1 or more, another meta-GGA found no magnetic order in half, and typically differed by a factor of two in the rest."}, "notes": ["The remaining notes are on the crystal's structure and ground state.", "The ground state's two gaps alone don't show whether spin–orbit coupling has inverted the bands.", "The magnetic orders were compared without spin–orbit coupling, which is strong on Ir, and can change which is lowest.", "r²SCAN+U can choose the wrong magnetic order, or give one to a crystal that really has none."], "caution": "Some of these results are doubtful; see the notes after them.", "structure": {"cell": {"a": 9.248, "c": 11.048}, "sites": [["Ca", "3a", 0, 0, 0], ["Ca", "9d", 0.6356, 0, 0], ["Ca", "9e", 0.3569, 0, 0.5], ["Ni", "3b", 0, 0, 0.5], ["Ir", "6c", 0, 0, 0.2516], ["O", "18f", 0.03, 0.1833, 0.636], ["O", "18f", 0.031, 0.8396, 0.1458]], "relaxed_in": "r²SCAN+U (U = 2.4 eV on Ni)", "starting_structure": "a calculated one from the Materials Project"}, "values": {"log_moment_slope_with_log_volume": null, "hydrostatic_bulk_modulus_GPa": 120}, "ground_state": {"method": "r²SCAN+U", "program": "The DFT code, and the DFT code for spin–orbit coupling, in r²SCAN's locally collinear form", "energy_above_hull_meV_per_atom": 54, "magnetic_order": "ferrimagnetic", "kind_of_order_is_decided_in_this_method": false}, "notes_on_the_results": {"notes": ["With 2% less and more volume (steps of 0.02 in ln V), and the shape and atoms relaxed, in the same magnetic order, the pressure changes by +2.52 and −2.28 GPa, which is a bulk modulus of 120 GPa. Each 1% of volume changes a by 0.39% and c by 0.22%.", "Spin–orbit coupling may invert the bands, and these values, which leave it out, could then be far off.", "The remaining notes are on the crystal's structure and ground state.", "A distortion to a lower symmetry strains the crystal by up to 0.7% and shifts atoms by up to 0.05 Å, which is averaged out in the structure that is given.", "The crystal comes out as a metal with its U, which suits insulators: a U favours moments, and an order of charges or orbitals that would open a gap can be missed.", "That build's U acts on slightly different orbitals, and its runs started from the ground state's moments, but not from its filling of the orbitals. The run with the coupling has a gap of 0.28 eV, and the ground state has none without it, where one under 0.05 eV counts as none. With the coupling, single spins ended up to 42° from their starting order and axis, so its changes include that. The spins' common axis was held where it started, and another may be lower in energy. Of the run without the coupling, the DFT code warned, as it usually does for a metal with a U, that a state with another order of spins, orbitals or charges may be lower and have a gap.", "With spin–orbit coupling, Ir's spin density can point many ways within each atom, and r²SCAN has no unique form for that. The run with it takes the locally collinear form, which follows the spin's direction at each point. The gap and Ir's spin can depend strongly on that choice, and on the code. The projected form, which is the DFT code's default and takes only the spin along one axis, tends to give narrower gaps, and the multicollinear form wider ones. None is known to be the most accurate."]}, "run_times": {"this_property": ["r²SCAN+U relaxation in a fixed cell, 9 runs (44 atoms, 192 k-points, spin-polarised): from 6.6 min (3 steps) to 12 min (7 steps) on 16 vCPUs (AMD EPYC), summing to 83 min."]}}